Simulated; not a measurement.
{"material": "amorphous Lu₀.₇Al₀.₃O₁.₅ on GaN", "family": "amorphous insulators on GaN and silicon carbide", "design": {"channel": "GaN", "host": "Lu", "guest": "Al", "share": 0.3, "nitrogen": 0}, "what": "one periodic stack of amorphous Lu₀.₇Al₀.₃O₁.₅ and GaN(0001), with two interfaces", "formula": "Al13Ga120Lu31H18N120O75", "method": "Quenched from the melt with the learned potential PET-MAD, and partly relaxed in r²SCAN with the channel's inner planes held. The barriers use this stack's line-up, HSE06 edges for the channel, and dielectric-dependent PBE0 edges for the vibrating glass. The channel is two mirrored halves, whose backs are capped with hydrogen and face each other across a gap.", "check_against_measurements": {"summary": "Barriers for holes were compared with 18 photoemission values from three groups, mostly of simple oxides on GaN. A change of insulator within one group's values was 0.63 eV off, against 1.03 eV for predicting no change, but among the metal oxides alone it was hardly better than predicting no change. Barriers for electrons failed the same check (1.6 eV off, no better than no change), and oxynitrides, the interface's own dipole and the other properties are unchecked.", "properties": {"barrier for holes": {"bar": "missed, with an error in a change of 0.63 eV, where 0.5 was allowed and predicting no change gives 1.03", "least_change_taken_as_resolved": "0.65 eV"}}, "failed": {"barrier for electrons": "an error in a change of 1.63 eV, against a bar of 0.50 and 1.60 for predicting no change"}}, "known_limit": "Against 12 measured cases on GaN and SiC, ten of this method's conduction edges were within about 0.8 eV, as often high as low. MgO's was about 3 eV too low, and that of an oxide of Al and Ti 1.5 eV too high. So a change in the barrier for electrons between insulators was no better than predicting none.", "caveats": ["By our own rule, a cell is partly crystallised if its cations' strongest Bragg peak is over half a perfect crystal's. Glassy ones have 0.15 to 0.4 of it, and some lie between.", "The hybrid's gaps of these glasses can miss those of real films by about 2 eV either way. Silica's is 9.9 eV against a measured 8.9 (Afanas'ev and Stesmans, 2000), and MgO's barriers on GaN are 2.3 eV for holes and 0.1 for electrons, against a measured 1.2 and 2.8 (Supardan and colleagues, 2019)."], "quench_ps": 13.8, "partly_crystallised": false, "strongest_bragg_peak_of_the_cations": 0.262, "barriers_ev": {"electrons": 1.824, "holes": 1.159}, "r2scan_gap_at_one_k_point_ev": 2.186, "largest_force_left_ev_angstrom": 0.074, "structure_from_learned_potential": {"lattice_angstrom": [[9.567, 5.524, 0.0], [-9.567, 5.524, 0.0], [0.0, 0.0, 45.041]], "sites_fractional": [["Ga", 0.9994, 0.4987, 0.6241], ["Ga", 0.1626, 0.8355, 0.6249], ["Ga", 0.9934, 0.9957, 0.6237], ["Ga", 0.1673, 0.333, 0.6245], ["Ga", 0.337, 0.6689, 0.6221], ["Ga", 0.3324, 0.1639, 0.6248], ["Ga", 0.5028, 0.4988, 0.6236], ["Ga", 0.6669, 0.8303, 0.6195], ["Ga", 0.4964, 0.9997, 0.6191], ["Ga", 0.6655, 0.3332, 0.622], ["Ga", 0.8334, 0.6654, 0.6207], ["Ga", 0.8323, 0.1598, 0.622], ["N", 0.1674, 0.6676, 0.6105], ["N", 0.3274, 0.998, 0.6082], ["N", 0.1639, 0.1635, 0.6104], ["N", 0.3355, 0.5006, 0.6098], ["N", 0.4993, 0.8323, 0.607], ["N", 0.4976, 0.3306, 0.6091], ["N", 0.6647, 0.6625, 0.6074], ["N", 0.833, 0.9975, 0.607], ["N", 0.6679, 0.1678, 0.6085], ["N", 0.834, 0.4973, 0.6082], ["N", 0.9985, 0.8338, 0.6084], ["N", 0.0002, 0.3317, 0.6096], ["Ga", 0.1666, 0.6672, 0.566], ["Ga", 0.3313, 0.9997, 0.5651], ["Ga", 0.1663, 0.1661, 0.5663], ["Ga", 0.3337, 0.4998, 0.5657], ["Ga", 0.4996, 0.8327, 0.5642], ["Ga", 0.4992, 0.3327, 0.5655], ["Ga", 0.6661, 0.6655, 0.5645], ["Ga", 0.8342, 0.0001, 0.5644], ["Ga", 0.6676, 0.1675, 0.5649], ["Ga", 0.8338, 0.4994, 0.565], ["Ga", 0.0004, 0.8341, 0.5653], ["Ga", 0.0006, 0.3335, 0.5658], ["N", 0.0, 0.5, 0.5511], ["N", 0.1667, 0.8333, 0.5511], ["N", 0.0, 0.0, 0.5511], ["N", 0.1667, 0.3333, 0.5511], ["N", 0.3333, 0.6667, 0.5511], ["N", 0.3333, 0.1667, 0.5511], ["N", 0.5, 0.5, 0.5511], ["N", 0.6667, 0.8333, 0.5511], ["N", 0.5, 0.0, 0.5511], ["N", 0.6667, 0.3333, 0.5511], ["N", 0.8333, 0.6667, 0.5511], ["N", 0.8333, 0.1667, 0.5511], ["Ga", 0.0, 0.5, 0.5076], ["Ga", 0.1667, 0.8333, 0.5076], ["Ga", 0.0, 0.0, 0.5076], ["Ga", 0.1667, 0.3333, 0.5076], ["Ga", 0.3333, 0.6667, 0.5076], ["Ga", 0.3333, 0.1667, 0.5076], ["Ga", 0.5, 0.5, 0.5076], ["Ga", 0.6667, 0.8333, 0.5076], ["Ga", 0.5, 0.0, 0.5076], ["Ga", 0.6667, 0.3333, 0.5076], ["Ga", 0.8333, 0.6667, 0.5076], ["Ga", 0.8333, 0.1667, 0.5076], ["N", 0.1667, 0.6667, 0.4934], ["N", 0.3333, 1.0, 0.4934], ["N", 0.1667, 0.1667, 0.4934], ["N", 0.3333, 0.5, 0.4934], ["N", 0.5, 0.8333, 0.4934], ["N", 0.5, 0.3333, 0.4934], ["N", 0.6667, 0.6667, 0.4934], ["N", 0.8333, 1.0, 0.4934], ["N", 0.6667, 0.1667, 0.4934], ["N", 0.8333, 0.5, 0.4934], ["N", 0.0, 0.8333, 0.4934], ["N", 1.0, 0.3333, 0.4934], ["Ga", 0.1667, 0.6667, 0.45], ["Ga", 0.3333, 1.0, 0.45], ["Ga", 0.1667, 0.1667, 0.45], ["Ga", 0.3333, 0.5, 0.45], ["Ga", 0.5, 0.8333, 0.45], ["Ga", 0.5, 0.3333, 0.45], ["Ga", 0.6667, 0.6667, 0.45], ["Ga", 0.8333, 1.0, 0.45], ["Ga", 0.6667, 0.1667, 0.45], ["Ga", 0.8333, 0.5, 0.45], ["Ga", 0.0, 0.8333, 0.45], ["Ga", 1.0, 0.3333, 0.45], ["N", 0.0, 0.5, 0.4357], ["N", 0.1667, 0.8333, 0.4357], ["N", 0.0, 0.0, 0.4357], ["N", 0.1667, 0.3333, 0.4357], ["N", 0.3333, 0.6667, 0.4357], ["N", 0.3333, 0.1667, 0.4357], ["N", 0.5, 0.5, 0.4357], ["N", 0.6667, 0.8333, 0.4357], ["N", 0.5, 0.0, 0.4357], ["N", 0.6667, 0.3333, 0.4357], ["N", 0.8333, 0.6667, 0.4357], ["N", 0.8333, 0.1667, 0.4357], ["Ga", 0.0, 0.5, 0.3923], ["Ga", 0.1667, 0.8333, 0.3923], ["Ga", 0.0, 0.0, 0.3923], ["Ga", 0.1667, 0.3333, 0.3923], ["Ga", 0.3333, 0.6667, 0.3923], ["Ga", 0.3333, 0.1667, 0.3923], ["Ga", 0.5, 0.5, 0.3923], ["Ga", 0.6667, 0.8333, 0.3923], ["Ga", 0.5, 0.0, 0.3923], ["Ga", 0.6667, 0.3333, 0.3923], ["Ga", 0.8333, 0.6667, 0.3923], ["Ga", 0.8333, 0.1667, 0.3923], ["N", 0.1667, 0.6667, 0.3781], ["N", 0.3333, 1.0, 0.3781], ["N", 0.1667, 0.1667, 0.3781], ["N", 0.3333, 0.5, 0.3781], ["N", 0.5, 0.8333, 0.3781], ["N", 0.5, 0.3333, 0.3781], ["N", 0.6667, 0.6667, 0.3781], ["N", 0.8333, 1.0, 0.3781], ["N", 0.6667, 0.1667, 0.3781], ["N", 0.8333, 0.5, 0.3781], ["N", 0.0, 0.8333, 0.3781], ["N", 1.0, 0.3333, 0.3781], ["H", 0.3333, 1.0, 0.3554], ["H", 0.1667, 0.1667, 0.3554], ["H", 0.3333, 0.5, 0.3554], ["H", 0.5, 0.8333, 0.3554], ["H", 0.6667, 0.6667, 0.3554], ["H", 0.6667, 0.1667, 0.3554], ["H", 0.8333, 0.5, 0.3554], ["H", 0.0, 0.8333, 0.3554], ["H", 1.0, 0.3333, 0.3554], ["Ga", 0.9947, 0.5024, 0.0], ["Ga", 0.1669, 0.8364, 0.001], ["Ga", 0.9994, 0.0079, 0.0011], ["Ga", 0.1669, 0.3383, 0.0019], ["Ga", 0.3266, 0.6652, 0.0003], ["Ga", 0.3359, 0.1725, 0.9971], ["Ga", 0.498, 0.5038, 0.9996], ["Ga", 0.663, 0.8352, 0.0015], ["Ga", 0.4965, 0.0071, 0.0015], ["Ga", 0.6638, 0.3388, 0.0006], ["Ga", 0.834, 0.6764, 0.9994], ["Ga", 0.8296, 0.1735, 0.0022], ["N", 0.1612, 0.6659, 0.0147], ["N", 0.3307, 0.0063, 0.0146], ["N", 0.1692, 0.1701, 0.0136], ["N", 0.3337, 0.5022, 0.0152], ["N", 0.4957, 0.836, 0.0135], ["N", 0.4979, 0.337, 0.0139], ["N", 0.6652, 0.6701, 0.0141], ["N", 0.8293, 0.0046, 0.0145], ["N", 0.6656, 0.1737, 0.0153], ["N", 0.8308, 0.5073, 0.0137], ["N", 0.0003, 0.8409, 0.0143], ["N", 0.9969, 0.3378, 0.015], ["Ga", 0.166, 0.6662, 0.0578], ["Ga", 0.3327, 0.0014, 0.0577], ["Ga", 0.1681, 0.1669, 0.0574], ["Ga", 0.334, 0.5003, 0.0581], ["Ga", 0.4991, 0.8334, 0.0576], ["Ga", 0.4991, 0.3333, 0.0574], ["Ga", 0.6665, 0.6664, 0.0577], ["Ga", 0.833, 0.0005, 0.0582], ["Ga", 0.6666, 0.1678, 0.0584], ["Ga", 0.8333, 0.5012, 0.0575], ["Ga", 0.0001, 0.8341, 0.0577], ["Ga", 0.9999, 0.3344, 0.0582], ["N", 0.0, 0.5, 0.0719], ["N", 0.1667, 0.8333, 0.0719], ["N", 0.0, 0.0, 0.0719], ["N", 0.1667, 0.3333, 0.0719], ["N", 0.3333, 0.6667, 0.0719], ["N", 0.3333, 0.1667, 0.0719], ["N", 0.5, 0.5, 0.0719], ["N", 0.6667, 0.8333, 0.0719], ["N", 0.5, 0.0, 0.0719], ["N", 0.6667, 0.3333, 0.0719], ["N", 0.8333, 0.6667, 0.0719], ["N", 0.8333, 0.1667, 0.0719], ["Ga", 0.0, 0.5, 0.1153], ["Ga", 0.1667, 0.8333, 0.1153], ["Ga", 0.0, 0.0, 0.1153], ["Ga", 0.1667, 0.3333, 0.1153], ["Ga", 0.3333, 0.6667, 0.1153], ["Ga", 0.3333, 0.1667, 0.1153], ["Ga", 0.5, 0.5, 0.1153], ["Ga", 0.6667, 0.8333, 0.1153], ["Ga", 0.5, 0.0, 0.1153], ["Ga", 0.6667, 0.3333, 0.1153], ["Ga", 0.8333, 0.6667, 0.1153], ["Ga", 0.8333, 0.1667, 0.1153], ["N", 0.1667, 0.6667, 0.1295], ["N", 0.3333, 1.0, 0.1295], ["N", 0.1667, 0.1667, 0.1295], ["N", 0.3333, 0.5, 0.1295], ["N", 0.5, 0.8333, 0.1295], ["N", 0.5, 0.3333, 0.1295], ["N", 0.6667, 0.6667, 0.1295], ["N", 0.8333, 1.0, 0.1295], ["N", 0.6667, 0.1667, 0.1295], ["N", 0.8333, 0.5, 0.1295], ["N", 0.0, 0.8333, 0.1295], ["N", 1.0, 0.3333, 0.1295], ["Ga", 0.1667, 0.6667, 0.173], ["Ga", 0.3333, 1.0, 0.173], ["Ga", 0.1667, 0.1667, 0.173], ["Ga", 0.3333, 0.5, 0.173], ["Ga", 0.5, 0.8333, 0.173], ["Ga", 0.5, 0.3333, 0.173], ["Ga", 0.6667, 0.6667, 0.173], ["Ga", 0.8333, 1.0, 0.173], ["Ga", 0.6667, 0.1667, 0.173], ["Ga", 0.8333, 0.5, 0.173], ["Ga", 0.0, 0.8333, 0.173], ["Ga", 1.0, 0.3333, 0.173], ["N", 0.0, 0.5, 0.1872], ["N", 0.1667, 0.8333, 0.1872], ["N", 0.0, 0.0, 0.1872], ["N", 0.1667, 0.3333, 0.1872], ["N", 0.3333, 0.6667, 0.1872], ["N", 0.3333, 0.1667, 0.1872], ["N", 0.5, 0.5, 0.1872], ["N", 0.6667, 0.8333, 0.1872], ["N", 0.5, 0.0, 0.1872], ["N", 0.6667, 0.3333, 0.1872], ["N", 0.8333, 0.6667, 0.1872], ["N", 0.8333, 0.1667, 0.1872], ["Ga", 0.0, 0.5, 0.2307], ["Ga", 0.1667, 0.8333, 0.2307], ["Ga", 0.0, 0.0, 0.2307], ["Ga", 0.1667, 0.3333, 0.2307], ["Ga", 0.3333, 0.6667, 0.2307], ["Ga", 0.3333, 0.1667, 0.2307], ["Ga", 0.5, 0.5, 0.2307], ["Ga", 0.6667, 0.8333, 0.2307], ["Ga", 0.5, 0.0, 0.2307], ["Ga", 0.6667, 0.3333, 0.2307], ["Ga", 0.8333, 0.6667, 0.2307], ["Ga", 0.8333, 0.1667, 0.2307], ["N", 0.1667, 0.6667, 0.2449], ["N", 0.3333, 1.0, 0.2449], ["N", 0.1667, 0.1667, 0.2449], ["N", 0.3333, 0.5, 0.2449], ["N", 0.5, 0.8333, 0.2449], ["N", 0.5, 0.3333, 0.2449], ["N", 0.6667, 0.6667, 0.2449], ["N", 0.8333, 1.0, 0.2449], ["N", 0.6667, 0.1667, 0.2449], ["N", 0.8333, 0.5, 0.2449], ["N", 0.0, 0.8333, 0.2449], ["N", 1.0, 0.3333, 0.2449], ["H", 0.3333, 1.0, 0.2675], ["H", 0.1667, 0.1667, 0.2675], ["H", 0.3333, 0.5, 0.2675], ["H", 0.5, 0.8333, 0.2675], ["H", 0.6667, 0.6667, 0.2675], ["H", 0.6667, 0.1667, 0.2675], ["H", 0.8333, 0.5, 0.2675], ["H", 0.0, 0.8333, 0.2675], ["H", 1.0, 0.3333, 0.2675], ["O", 0.9989, 0.494, 0.6654], ["Lu", 0.3557, 0.3501, 0.815], ["Lu", 0.4708, 0.6554, 0.9311], ["O", 0.9635, 0.9833, 0.6656], ["O", 0.6609, 0.2178, 0.7186], ["O", 0.6242, 0.9158, 0.84], ["O", 0.1292, 0.3531, 0.7628], ["O", 0.0249, 0.7277, 0.8366], ["O", 0.7345, 0.5029, 0.8428], ["O", 0.103, 0.0188, 0.835], ["O", 0.6579, 0.728, 0.7869], ["Lu", 0.6448, 0.5893, 0.8749], ["O", 0.0248, 0.4309, 0.8485], ["Lu", 0.252, 0.5058, 0.8597], ["O", 0.7829, 0.3358, 0.9025], ["O", 0.5459, 0.3958, 0.9039], ["O", 0.0064, 0.2738, 0.9121], ["O", 0.478, 0.6489, 0.7321], ["O", 0.3312, 0.7269, 0.8474], ["Lu", 0.1455, 0.4869, 0.9315], ["Al", 0.7998, 0.9778, 0.684], ["O", 0.1028, 0.5923, 0.7791], ["O", 0.181, 0.8304, 0.9612], ["O", 0.1967, 0.341, 0.6648], ["Al", 0.9892, 0.1864, 0.945], ["Lu", 0.9225, 0.5353, 0.7514], ["O", 0.597, 0.1486, 0.7801], ["Lu", 0.8703, 0.2306, 0.8756], ["O", 0.1345, 0.9, 0.9076], ["Lu", 0.8356, 0.7203, 0.8107], ["O", 0.4669, 0.5344, 0.8448], ["O", 0.9326, 0.1488, 0.8074], ["O", 0.4752, 0.2685, 0.8327], ["Lu", 0.4729, 0.1123, 0.6942], ["O", 0.436, 0.8406, 0.9218], ["O", 0.7397, 0.5524, 0.7154], ["Al", 0.6811, 0.506, 0.6784], ["Lu", 0.635, 0.9922, 0.9374], ["O", 0.6732, 0.8373, 0.9585], ["O", 0.5263, 0.5005, 0.6655], ["O", 0.1704, 0.2973, 0.8404], ["O", 0.4119, 0.7848, 0.7823], ["O", 0.2988, 0.3271, 0.7205], ["O", 0.368, 0.8692, 0.7166], ["Al", 0.7379, 0.21, 0.7524], ["O", 0.5115, 0.044, 0.9619], ["O", 0.5081, 0.5014, 0.9583], ["O", 0.775, 0.5526, 0.7788], ["O", 0.6957, 0.0322, 0.8929], ["Lu", 0.7121, 0.0832, 0.8087], ["O", 0.9655, 0.0254, 0.9596], ["Al", 0.0689, 0.3415, 0.727], ["O", 0.8575, 0.7245, 0.9591], ["Lu", 0.3301, 0.9919, 0.9318], ["Lu", 0.0155, 0.7048, 0.9304], ["O", 0.3695, 0.1288, 0.7322], ["O", 0.8185, 0.6505, 0.661], ["O", 0.4846, 0.9843, 0.6594], ["Lu", 0.5742, 0.2594, 0.8725], ["O", 0.9115, 0.0616, 0.8639], ["O", 0.9623, 0.4867, 0.9577], ["Lu", 0.2853, 0.5778, 0.7605], ["Lu", 0.5526, 0.8735, 0.7436], ["Lu", 0.6268, 0.588, 0.7511], ["O", 0.2249, 0.1671, 0.7812], ["Lu", 0.164, 0.1532, 0.6895], ["O", 0.0546, 0.7109, 0.7229], ["O", 0.8261, 0.1901, 0.9578], ["O", 0.7821, 0.7887, 0.8504], ["O", 0.0905, 0.9823, 0.7224], ["O", 0.586, 0.7492, 0.8898], ["O", 0.1909, 0.5164, 0.7149], ["O", 0.6604, 0.8413, 0.6599], ["O", 0.9167, 0.3593, 0.7282], ["O", 0.31, 0.5141, 0.9038], ["Lu", 0.9943, 0.8788, 0.8745], ["O", 0.3086, 0.6241, 0.9612], ["Al", 0.5191, 0.8601, 0.6748], ["Lu", 0.3609, 0.5034, 0.6912], ["O", 0.2906, 0.5219, 0.8059], ["Al", 0.1401, 0.0002, 0.7982], ["Al", 0.0316, 0.1287, 0.8356], ["O", 0.1329, 0.3207, 0.9623], ["Lu", 0.9302, 0.5491, 0.8662], ["O", 0.7173, 0.2298, 0.8412], ["Al", 0.3418, 0.252, 0.7507], ["Lu", 0.656, 0.3438, 0.8043], ["Lu", 0.5041, 0.7153, 0.8181], ["Al", 0.8088, 0.3444, 0.9413], ["O", 0.9931, 0.1707, 0.7132], ["O", 0.6393, 0.9613, 0.7025], ["O", 0.3653, 0.6912, 0.6656], ["Lu", 0.2078, 0.745, 0.8125], ["O", 0.3692, 0.1941, 0.9554], ["Lu", 0.9465, 0.7987, 0.6947], ["O", 0.9716, 0.8951, 0.7825], ["O", 0.4435, 0.0607, 0.8897], ["O", 0.668, 0.3445, 0.6647], ["Lu", 0.0404, 0.3742, 0.8022], ["Al", 0.5152, 0.3581, 0.9421], ["Lu", 0.4745, 0.8911, 0.8766], ["O", 0.8444, 0.3407, 0.782], ["O", 0.8666, 0.6639, 0.8941], ["Lu", 0.2263, 0.9142, 0.7415], ["O", 0.8107, 0.8711, 0.7158], ["O", 0.1315, 0.8223, 0.6654], ["Lu", 0.9336, 0.0165, 0.7494], ["O", 0.752, 0.0527, 0.7594], ["O", 0.3361, 0.1536, 0.6657], ["O", 0.0811, 0.5939, 0.9018], ["O", 0.8267, 0.1381, 0.663], ["O", 0.2328, 0.9172, 0.7886], ["Al", 0.8382, 0.8598, 0.944], ["Lu", 0.8265, 0.3052, 0.6851], ["Lu", 0.1706, 0.6752, 0.688], ["O", 0.6666, 0.3514, 0.9583], ["O", 0.4783, 0.3931, 0.7717], ["O", 0.8494, 0.8983, 0.9071], ["Al", 0.7444, 0.9059, 0.8746]]}, "structure_after_r2scan": {"lattice_angstrom": [[9.567, 5.524, 0.0], [-9.567, 5.524, 0.0], [0.0, 0.0, 45.041]], "sites_fractional": [["Ga", 0.0003, 0.497, 0.6222], ["Ga", 0.1634, 0.8321, 0.6253], ["Ga", 0.9923, 0.9926, 0.6239], ["Ga", 0.1697, 0.3331, 0.624], ["Ga", 0.3382, 0.6677, 0.6227], ["Ga", 0.3335, 0.1623, 0.6238], ["Ga", 0.5056, 0.498, 0.6227], ["Ga", 0.6636, 0.8291, 0.6224], ["Ga", 0.4983, 0.9974, 0.6207], ["Ga", 0.6669, 0.3318, 0.6217], ["Ga", 0.8354, 0.6664, 0.6212], ["Ga", 0.8327, 0.1566, 0.6223], ["N", 0.169, 0.6662, 0.6097], ["N", 0.3298, 0.9957, 0.6086], ["N", 0.1639, 0.1614, 0.6103], ["N", 0.338, 0.4999, 0.6094], ["N", 0.5, 0.832, 0.6074], ["N", 0.4995, 0.3293, 0.6086], ["N", 0.6671, 0.665, 0.608], ["N", 0.8308, 0.9931, 0.6076], ["N", 0.6687, 0.1662, 0.6088], ["N", 0.8333, 0.4973, 0.608], ["N", 0.0004, 0.8329, 0.6085], ["N", 0.0005, 0.3281, 0.6091], ["Ga", 0.1674, 0.6676, 0.566], ["Ga", 0.3319, 0.9991, 0.5656], ["Ga", 0.166, 0.1656, 0.5663], ["Ga", 0.334, 0.5001, 0.5657], ["Ga", 0.5, 0.8329, 0.5648], ["Ga", 0.4995, 0.3326, 0.5653], ["Ga", 0.6666, 0.6668, 0.5651], ["Ga", 0.8333, 0.9989, 0.565], ["Ga", 0.6673, 0.1669, 0.5652], ["Ga", 0.8334, 0.4998, 0.565], ["Ga", 0.0007, 0.834, 0.5655], ["Ga", 0.0004, 0.3325, 0.5657], ["N", 0.0, 0.5, 0.5511], ["N", 0.1667, 0.8333, 0.5511], ["N", 0.0, 0.0, 0.5511], ["N", 0.1667, 0.3333, 0.5511], ["N", 0.3333, 0.6667, 0.5511], ["N", 0.3333, 0.1667, 0.5511], ["N", 0.5, 0.5, 0.5511], ["N", 0.6667, 0.8333, 0.5511], ["N", 0.5, 0.0, 0.5511], ["N", 0.6667, 0.3333, 0.5511], ["N", 0.8333, 0.6667, 0.5511], ["N", 0.8333, 0.1667, 0.5511], ["Ga", 0.0, 0.5, 0.5076], ["Ga", 0.1667, 0.8333, 0.5076], ["Ga", 0.0, 0.0, 0.5076], ["Ga", 0.1667, 0.3333, 0.5076], ["Ga", 0.3333, 0.6667, 0.5076], ["Ga", 0.3333, 0.1667, 0.5076], ["Ga", 0.5, 0.5, 0.5076], ["Ga", 0.6667, 0.8333, 0.5076], ["Ga", 0.5, 0.0, 0.5076], ["Ga", 0.6667, 0.3333, 0.5076], ["Ga", 0.8333, 0.6667, 0.5076], ["Ga", 0.8333, 0.1667, 0.5076], ["N", 0.1667, 0.6667, 0.4934], ["N", 0.3333, 1.0, 0.4934], ["N", 0.1667, 0.1667, 0.4934], ["N", 0.3333, 0.5, 0.4934], ["N", 0.5, 0.8333, 0.4934], ["N", 0.5, 0.3333, 0.4934], ["N", 0.6667, 0.6667, 0.4934], ["N", 0.8333, 1.0, 0.4934], ["N", 0.6667, 0.1667, 0.4934], ["N", 0.8333, 0.5, 0.4934], ["N", 0.0, 0.8333, 0.4934], ["N", 1.0, 0.3333, 0.4934], ["Ga", 0.1667, 0.6667, 0.45], ["Ga", 0.3333, 1.0, 0.45], ["Ga", 0.1667, 0.1667, 0.45], ["Ga", 0.3333, 0.5, 0.45], ["Ga", 0.5, 0.8333, 0.45], ["Ga", 0.5, 0.3333, 0.45], ["Ga", 0.6667, 0.6667, 0.45], ["Ga", 0.8333, 1.0, 0.45], ["Ga", 0.6667, 0.1667, 0.45], ["Ga", 0.8333, 0.5, 0.45], ["Ga", 0.0, 0.8333, 0.45], ["Ga", 1.0, 0.3333, 0.45], ["N", 0.0, 0.5, 0.4357], ["N", 0.1667, 0.8333, 0.4357], ["N", 0.0, 0.0, 0.4357], ["N", 0.1667, 0.3333, 0.4357], ["N", 0.3333, 0.6667, 0.4357], ["N", 0.3333, 0.1667, 0.4357], ["N", 0.5, 0.5, 0.4357], ["N", 0.6667, 0.8333, 0.4357], ["N", 0.5, 0.0, 0.4357], ["N", 0.6667, 0.3333, 0.4357], ["N", 0.8333, 0.6667, 0.4357], ["N", 0.8333, 0.1667, 0.4357], ["Ga", 0.0, 0.5, 0.3923], ["Ga", 0.1667, 0.8333, 0.3923], ["Ga", 0.0, 0.0, 0.3923], ["Ga", 0.1667, 0.3333, 0.3923], ["Ga", 0.3333, 0.6667, 0.3923], ["Ga", 0.3333, 0.1667, 0.3923], ["Ga", 0.5, 0.5, 0.3923], ["Ga", 0.6667, 0.8333, 0.3923], ["Ga", 0.5, 0.0, 0.3923], ["Ga", 0.6667, 0.3333, 0.3923], ["Ga", 0.8333, 0.6667, 0.3923], ["Ga", 0.8333, 0.1667, 0.3923], ["N", 0.1667, 0.6667, 0.3781], ["N", 0.3333, 1.0, 0.3781], ["N", 0.1667, 0.1667, 0.3781], ["N", 0.3333, 0.5, 0.3781], ["N", 0.5, 0.8333, 0.3781], ["N", 0.5, 0.3333, 0.3781], ["N", 0.6667, 0.6667, 0.3781], ["N", 0.8333, 1.0, 0.3781], ["N", 0.6667, 0.1667, 0.3781], ["N", 0.8333, 0.5, 0.3781], ["N", 0.0, 0.8333, 0.3781], ["N", 1.0, 0.3333, 0.3781], ["H", 0.3333, 1.0, 0.3554], ["H", 0.1667, 0.1667, 0.3554], ["H", 0.3333, 0.5, 0.3554], ["H", 0.5, 0.8333, 0.3554], ["H", 0.6667, 0.6667, 0.3554], ["H", 0.6667, 0.1667, 0.3554], ["H", 0.8333, 0.5, 0.3554], ["H", 0.0, 0.8333, 0.3554], ["H", 1.0, 0.3333, 0.3554], ["Ga", 0.9973, 0.5009, 0.9998], ["Ga", 0.1691, 0.8353, 0.0006], ["Ga", 0.0015, 0.0053, 0.0011], ["Ga", 0.1689, 0.3365, 0.0022], ["Ga", 0.3284, 0.663, 0.9995], ["Ga", 0.3379, 0.1705, 0.997], ["Ga", 0.5002, 0.5019, 0.9994], ["Ga", 0.6657, 0.834, 0.0008], ["Ga", 0.499, 0.0057, 0.0009], ["Ga", 0.6663, 0.3374, 0.0008], ["Ga", 0.836, 0.674, 0.9989], ["Ga", 0.8323, 0.172, 0.002], ["N", 0.1637, 0.6649, 0.0144], ["N", 0.3334, 0.0051, 0.0144], ["N", 0.171, 0.1678, 0.0138], ["N", 0.3361, 0.5009, 0.0152], ["N", 0.4981, 0.8343, 0.0131], ["N", 0.4999, 0.3354, 0.014], ["N", 0.6676, 0.6691, 0.0138], ["N", 0.8316, 0.0033, 0.0144], ["N", 0.668, 0.1724, 0.0151], ["N", 0.8333, 0.5062, 0.0137], ["N", 0.0018, 0.8388, 0.0142], ["N", 0.999, 0.3367, 0.0152], ["Ga", 0.1662, 0.6661, 0.0575], ["Ga", 0.3331, 0.0013, 0.0574], ["Ga", 0.1683, 0.1665, 0.0573], ["Ga", 0.3343, 0.5004, 0.0579], ["Ga", 0.4993, 0.8331, 0.0572], ["Ga", 0.4992, 0.3332, 0.0573], ["Ga", 0.6668, 0.6664, 0.0574], ["Ga", 0.833, 0.0003, 0.058], ["Ga", 0.6667, 0.1676, 0.0581], ["Ga", 0.8336, 0.5013, 0.0573], ["Ga", 0.0003, 0.8338, 0.0575], ["Ga", 1.0, 0.3344, 0.0581], ["N", 0.0, 0.5, 0.0719], ["N", 0.1667, 0.8333, 0.0719], ["N", 0.0, 0.0, 0.0719], ["N", 0.1667, 0.3333, 0.0719], ["N", 0.3333, 0.6667, 0.0719], ["N", 0.3333, 0.1667, 0.0719], ["N", 0.5, 0.5, 0.0719], ["N", 0.6667, 0.8333, 0.0719], ["N", 0.5, 0.0, 0.0719], ["N", 0.6667, 0.3333, 0.0719], ["N", 0.8333, 0.6667, 0.0719], ["N", 0.8333, 0.1667, 0.0719], ["Ga", 0.0, 0.5, 0.1153], ["Ga", 0.1667, 0.8333, 0.1153], ["Ga", 0.0, 0.0, 0.1153], ["Ga", 0.1667, 0.3333, 0.1153], ["Ga", 0.3333, 0.6667, 0.1153], ["Ga", 0.3333, 0.1667, 0.1153], ["Ga", 0.5, 0.5, 0.1153], ["Ga", 0.6667, 0.8333, 0.1153], ["Ga", 0.5, 0.0, 0.1153], ["Ga", 0.6667, 0.3333, 0.1153], ["Ga", 0.8333, 0.6667, 0.1153], ["Ga", 0.8333, 0.1667, 0.1153], ["N", 0.1667, 0.6667, 0.1295], ["N", 0.3333, 1.0, 0.1295], ["N", 0.1667, 0.1667, 0.1295], ["N", 0.3333, 0.5, 0.1295], ["N", 0.5, 0.8333, 0.1295], ["N", 0.5, 0.3333, 0.1295], ["N", 0.6667, 0.6667, 0.1295], ["N", 0.8333, 1.0, 0.1295], ["N", 0.6667, 0.1667, 0.1295], ["N", 0.8333, 0.5, 0.1295], ["N", 0.0, 0.8333, 0.1295], ["N", 1.0, 0.3333, 0.1295], ["Ga", 0.1667, 0.6667, 0.173], ["Ga", 0.3333, 1.0, 0.173], ["Ga", 0.1667, 0.1667, 0.173], ["Ga", 0.3333, 0.5, 0.173], ["Ga", 0.5, 0.8333, 0.173], ["Ga", 0.5, 0.3333, 0.173], ["Ga", 0.6667, 0.6667, 0.173], ["Ga", 0.8333, 1.0, 0.173], ["Ga", 0.6667, 0.1667, 0.173], ["Ga", 0.8333, 0.5, 0.173], ["Ga", 0.0, 0.8333, 0.173], ["Ga", 1.0, 0.3333, 0.173], ["N", 0.0, 0.5, 0.1872], ["N", 0.1667, 0.8333, 0.1872], ["N", 0.0, 0.0, 0.1872], ["N", 0.1667, 0.3333, 0.1872], ["N", 0.3333, 0.6667, 0.1872], ["N", 0.3333, 0.1667, 0.1872], ["N", 0.5, 0.5, 0.1872], ["N", 0.6667, 0.8333, 0.1872], ["N", 0.5, 0.0, 0.1872], ["N", 0.6667, 0.3333, 0.1872], ["N", 0.8333, 0.6667, 0.1872], ["N", 0.8333, 0.1667, 0.1872], ["Ga", 0.0, 0.5, 0.2307], ["Ga", 0.1667, 0.8333, 0.2307], ["Ga", 0.0, 0.0, 0.2307], ["Ga", 0.1667, 0.3333, 0.2307], ["Ga", 0.3333, 0.6667, 0.2307], ["Ga", 0.3333, 0.1667, 0.2307], ["Ga", 0.5, 0.5, 0.2307], ["Ga", 0.6667, 0.8333, 0.2307], ["Ga", 0.5, 0.0, 0.2307], ["Ga", 0.6667, 0.3333, 0.2307], ["Ga", 0.8333, 0.6667, 0.2307], ["Ga", 0.8333, 0.1667, 0.2307], ["N", 0.1667, 0.6667, 0.2449], ["N", 0.3333, 1.0, 0.2449], ["N", 0.1667, 0.1667, 0.2449], ["N", 0.3333, 0.5, 0.2449], ["N", 0.5, 0.8333, 0.2449], ["N", 0.5, 0.3333, 0.2449], ["N", 0.6667, 0.6667, 0.2449], ["N", 0.8333, 1.0, 0.2449], ["N", 0.6667, 0.1667, 0.2449], ["N", 0.8333, 0.5, 0.2449], ["N", 0.0, 0.8333, 0.2449], ["N", 1.0, 0.3333, 0.2449], ["H", 0.3333, 1.0, 0.2675], ["H", 0.1667, 0.1667, 0.2675], ["H", 0.3333, 0.5, 0.2675], ["H", 0.5, 0.8333, 0.2675], ["H", 0.6667, 0.6667, 0.2675], ["H", 0.6667, 0.1667, 0.2675], ["H", 0.8333, 0.5, 0.2675], ["H", 0.0, 0.8333, 0.2675], ["H", 1.0, 0.3333, 0.2675], ["O", 0.9976, 0.4867, 0.6625], ["Lu", 0.3642, 0.331, 0.8155], ["Lu", 0.4758, 0.6493, 0.9302], ["O", 0.9626, 0.9781, 0.6657], ["O", 0.6824, 0.2238, 0.7199], ["O", 0.6308, 0.8968, 0.8398], ["O", 0.1266, 0.334, 0.7599], ["O", 0.0317, 0.715, 0.8342], ["O", 0.736, 0.4729, 0.8459], ["O", 0.1095, 0.0029, 0.833], ["O", 0.6684, 0.7187, 0.7838], ["Lu", 0.654, 0.5759, 0.8747], ["O", 0.0344, 0.4166, 0.8474], ["Lu", 0.26, 0.4907, 0.8586], ["O", 0.7865, 0.3164, 0.9036], ["O", 0.5534, 0.3858, 0.9042], ["O", 0.0152, 0.2602, 0.9121], ["O", 0.4937, 0.6207, 0.7313], ["O", 0.3391, 0.713, 0.8455], ["Lu", 0.1497, 0.4752, 0.9307], ["Al", 0.7911, 0.9719, 0.6853], ["O", 0.1148, 0.5829, 0.7778], ["O", 0.1833, 0.8308, 0.9609], ["O", 0.2044, 0.3428, 0.664], ["Al", 0.9934, 0.178, 0.9455], ["Lu", 0.9292, 0.5316, 0.7509], ["O", 0.5999, 0.1287, 0.7839], ["Lu", 0.8802, 0.2191, 0.8757], ["O", 0.1442, 0.8889, 0.9056], ["Lu", 0.8488, 0.7209, 0.8083], ["O", 0.4771, 0.519, 0.8435], ["O", 0.9521, 0.1399, 0.8049], ["O", 0.4801, 0.247, 0.8332], ["Lu", 0.4957, 0.1417, 0.6914], ["O", 0.4435, 0.8302, 0.9211], ["O", 0.7438, 0.5414, 0.7156], ["Al", 0.6913, 0.5073, 0.6782], ["Lu", 0.6396, 0.9889, 0.9361], ["O", 0.6789, 0.8347, 0.9579], ["O", 0.5378, 0.4983, 0.664], ["O", 0.1847, 0.2797, 0.8422], ["O", 0.4397, 0.7727, 0.7791], ["O", 0.3182, 0.3162, 0.7188], ["O", 0.3574, 0.8363, 0.7101], ["Al", 0.7218, 0.1821, 0.7544], ["O", 0.5141, 0.038, 0.9614], ["O", 0.5128, 0.4966, 0.9584], ["O", 0.7804, 0.5391, 0.781], ["O", 0.7029, 0.0183, 0.8916], ["Lu", 0.7253, 0.0678, 0.8099], ["O", 0.9685, 0.0169, 0.9596], ["Al", 0.0794, 0.3492, 0.7242], ["O", 0.8607, 0.7171, 0.9584], ["Lu", 0.335, 0.9881, 0.9311], ["Lu", 0.021, 0.6961, 0.9295], ["O", 0.3933, 0.12, 0.7321], ["O", 0.8271, 0.6544, 0.6617], ["O", 0.4946, 0.9929, 0.6612], ["Lu", 0.5878, 0.2515, 0.873], ["O", 0.915, 0.0488, 0.8613], ["O", 0.9664, 0.4813, 0.9578], ["Lu", 0.303, 0.5713, 0.7591], ["Lu", 0.6193, 0.8428, 0.7457], ["Lu", 0.6272, 0.552, 0.7521], ["O", 0.2217, 0.1517, 0.7786], ["Lu", 0.1649, 0.1519, 0.6873], ["O", 0.0572, 0.7119, 0.7233], ["O", 0.8316, 0.1854, 0.9583], ["O", 0.7884, 0.7739, 0.8492], ["O", 0.1117, 0.9923, 0.7218], ["O", 0.5953, 0.7357, 0.8897], ["O", 0.2177, 0.5176, 0.7144], ["O", 0.6477, 0.8374, 0.6627], ["O", 0.9582, 0.4052, 0.7211], ["O", 0.3152, 0.5056, 0.9033], ["Lu", 0.0019, 0.8692, 0.8734], ["O", 0.3105, 0.6168, 0.9607], ["Al", 0.4942, 0.8555, 0.6817], ["Lu", 0.3767, 0.5008, 0.6902], ["O", 0.2969, 0.5024, 0.8042], ["Al", 0.1478, 0.9862, 0.796], ["Al", 0.043, 0.1177, 0.8345], ["O", 0.1348, 0.313, 0.963], ["Lu", 0.9425, 0.5405, 0.8645], ["O", 0.7313, 0.2173, 0.8412], ["Al", 0.3486, 0.2338, 0.7493], ["Lu", 0.6635, 0.3287, 0.8054], ["Lu", 0.5125, 0.6994, 0.8168], ["Al", 0.8118, 0.3372, 0.9419], ["O", 0.9991, 0.1782, 0.7111], ["O", 0.6353, 0.9532, 0.7068], ["O", 0.3608, 0.6828, 0.6647], ["Lu", 0.216, 0.7356, 0.8109], ["O", 0.373, 0.19, 0.9555], ["Lu", 0.9552, 0.8053, 0.6961], ["O", 0.9793, 0.8897, 0.7804], ["O", 0.4572, 0.0515, 0.8904], ["O", 0.6708, 0.3408, 0.6651], ["Lu", 0.0461, 0.3662, 0.7996], ["Al", 0.5199, 0.3529, 0.9422], ["Lu", 0.4795, 0.8781, 0.8757], ["O", 0.8503, 0.3287, 0.7777], ["O", 0.8769, 0.6553, 0.8929], ["Lu", 0.2458, 0.9058, 0.7381], ["O", 0.8216, 0.8828, 0.7187], ["O", 0.1313, 0.8138, 0.6655], ["Lu", 0.9777, 0.0549, 0.752], ["O", 0.7715, 0.0511, 0.7611], ["O", 0.3407, 0.1565, 0.6645], ["O", 0.0839, 0.5813, 0.9017], ["O", 0.8233, 0.1292, 0.6631], ["O", 0.2412, 0.9046, 0.786], ["Al", 0.8422, 0.8527, 0.9431], ["Lu", 0.8368, 0.3037, 0.6847], ["Lu", 0.1617, 0.6564, 0.6884], ["O", 0.6705, 0.3467, 0.9588], ["O", 0.4848, 0.3622, 0.7728], ["O", 0.8606, 0.8905, 0.906], ["Al", 0.75, 0.8921, 0.8735]]}, "definitions": "The barrier for holes is the channel's valence edge less the insulator's, and that for electrons is the insulator's conduction edge less the channel's. By our own rule, the glass's valence edge passes over one filled level for every 20 anions, which in oxides usually puts it 0.2 to 0.7 eV under the highest, and with nitrogen can put it further. Its conduction edge passes over up to as many empty levels that are spread over fewer than ten atoms.", "run_times": ["r²SCAN and HSE06 on the channel's crystal (4 atoms): 11 s on 16 vCPUs (Intel Xeon).", "melt, quench and vibrations of the glass with PET-MAD, 6 runs (100 atoms): 756 to 827 s each on 4 vCPUs (Intel Xeon).", "r²SCAN relaxation of the glass in the DFT code, 6 runs (100 atoms): 204 to 992 s each on 16 vCPUs (AMD EPYC, Intel Xeon).", "levels of the glass in the DFT code, once with HSE06 and twice with dielectric-dependent PBE0, 6 runs (100 atoms): 397 to 577 s each on 16 vCPUs (AMD EPYC).", "melt and quench of the insulator on the channel with PET-MAD, 10 runs (287 atoms): 1,180 to 1,779 s each on 16 vCPUs (AMD EPYC).", "r²SCAN relaxation of the stack in the DFT code, 10 runs (377 atoms): 473 to 991 s each on 16 vCPUs (Intel Xeon)."]}